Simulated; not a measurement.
{"formula": "KPaTeO6", "space_group": "P-31c", "property": "spin–orbit splittings at the band edges", "method": {"name": "r²SCAN with spin–orbit coupling", "program": "dft", "known_error": "In our tests on 11 semiconductors with no atom heavier than tellurium, r²SCAN's split-off energies were typically 5% under the measured ones (in Carrier and Wei, arXiv:cond-mat/0403409), while its gaps are usually too narrow, and its spin splittings have had only one test against measurement (Sakano et al., arXiv:1205.3005)."}, "notes": ["The bands, and so the gap, were made self-consistent with spin–orbit coupling, with no atom moved.", "The crystal has an inversion, which with time reversal keeps every level twofold, so no band's spins are split.", "Coordinates of k are in the reciprocal axes of the conventional cell.", "The remaining notes are on the crystal's structure and ground state.", "Few compounds of Pa have been made, so a missing competing phase is likelier than usual.", "Where empty 5f levels set the gap, that in r²SCAN can be far narrower than a hybrid functional's, and we haven't tested it against measurement.", "With spin–orbit coupling a gap in r²SCAN is usually too narrow, so it needn't be nearer the real one than the gap without."], "structure": {"cell": {"a": 5.64, "c": 11.308}, "sites": [["K", "2b", 0, 0, 0], ["Pa", "2c", "1/3", "2/3", 0.25], ["Te", "2d", "2/3", "1/3", 0.25], ["O", "12i", 0.0348, 0.3985, 0.6545]], "relaxed_in": "r²SCAN", "starting_structure": "a calculated one from the Alexandria database"}, "values": {"r²SCAN_gap_without_the_coupling_eV": 3.4, "r²SCAN_gap_with_the_coupling_eV": 3.17, "valence_top_at": "near k = (0.33, 0.33, 0.17)", "conduction_bottom_at": "Γ", "valence_spin_splitting_meV": 0, "valence_spin_splitting_coefficient_α_eV_Å": 0, "conduction_spin_splitting_meV": 0, "conduction_spin_splitting_coefficient_α_eV_Å": 0}, "ground_state": {"method": "r²SCAN", "program": "dft", "energy_above_hull_meV_per_atom": 79, "magnetic_order": "none"}, "notes_on_the_results": {"notes": ["Without the coupling, neither edge is a threefold level that lies clear of the other bands, so no split-off energy is given."]}, "run_times": {"this_property": ["r²SCAN+SOC single point with band energies (18 atoms, 32 k-points, with a search for the band edges over many further k-points): 17 s on 16 vCPUs (Intel Xeon)."]}}